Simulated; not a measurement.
{"series": "Ions by the loss of X from B(py)X3, in the gas", "what_changes": "the ligand X", "about": "These values are gathered from the members' own records, and the series may have further members that aren't given here. A pair of members is compared in the methods that have both. The methods disagree on it if two put it in opposite orders, each by more than any stated margin, and it's otherwise too close to tell if one is within that margin. Signs are counted likewise. A percentage is null where the mean size is within the margin. Agreement between methods doesn't show that they're right.", "quantities": [{"quantity": "the threshold at 0 K of dissociative attachment, with the electron on what is lost, in eV", "methods_and_checks": ["A threshold is the least energy that an electron has to bring for the parts at rest, with no barrier or resonance calculated, and a negative one means that the step gives out energy. Single points in PySCF, in a triple-zeta basis with diffuse functions (quadruple zeta for CCSD(T)), on ωB97X-D3(BJ) structures, with a shared spin–orbit shift and, unless the value is vertical, zero-point energy. A member may never have been made. Each ion has the lowest form that any start reached. Other isomers weren't searched for, and may lie lower. Thresholds of attachment aren't checked against measurements."], "members": [{"member": "e⁻ + BH3(py) → BH2(py) + H⁻ (X = H)", "ωB97M-V": 2.21, "PBE0-D3(BJ)": 2.26, "r²SCAN-D4": 2.16, "B2GP-PLYP-D3(BJ)": 2.54, "CCSD(T)": 2.3}, {"member": "e⁻ + BF3(py) → BF2(py) + F⁻ (X = F)", "ωB97M-V": 2.41, "PBE0-D3(BJ)": 2.33, "r²SCAN-D4": 2.35, "B2GP-PLYP-D3(BJ)": 2.52, "CCSD(T)": 2.49}, {"member": "e⁻ + BCl3(py) → BCl2(py) + Cl⁻ (X = Cl)", "ωB97M-V": 0.14, "PBE0-D3(BJ)": 0.06, "r²SCAN-D4": -0.05, "B2GP-PLYP-D3(BJ)": 0.28, "CCSD(T)": 0.21}, {"member": "e⁻ + BBr3(py) → BBr2(py) + Br⁻ (X = Br)", "note": "In the reference determinant of B2GP-PLYP-D3(BJ), BBr2(py) is a mixture of spins (⟨S²⟩ is 0.90, against 0.75 for a pure doublet), which makes B2GP-PLYP-D3(BJ) less sure.", "ωB97M-V": -0.29, "PBE0-D3(BJ)": -0.35, "r²SCAN-D4": -0.49, "B2GP-PLYP-D3(BJ)": -0.12, "CCSD(T)": -0.24}], "agreement": {"margin": 0.05, "all methods": {"on_each_member's_sign": {"agree": 3, "disagree": 0, "too_close_to_tell": 1}, "on_each_pair's_order": {"agree": 5, "disagree": 0, "too_close_to_tell": 1}}, "PBE0-D3(BJ) against ωB97M-V": {"on_each_member's_sign": {"agree": 4, "disagree": 0}, "on_each_pair's_order": {"agree": 6, "disagree": 0}, "mean_difference": -0.0425, "mean_absolute_difference_as_percent_of_the_mean_size": 5.3, "mean_absolute_difference_in_changes_between_members_as_percent_of_their_mean_size": 4.0}, "r²SCAN-D4 against ωB97M-V": {"on_each_member's_sign": {"agree": 3, "disagree": 0, "too_close_to_tell": 1}, "on_each_pair's_order": {"agree": 6, "disagree": 0}, "mean_difference": -0.125, "mean_absolute_difference_as_percent_of_the_mean_size": 9.9, "mean_absolute_difference_in_changes_between_members_as_percent_of_their_mean_size": 5.7}, "B2GP-PLYP-D3(BJ) against ωB97M-V": {"on_each_member's_sign": {"agree": 4, "disagree": 0}, "on_each_pair's_order": {"agree": 5, "disagree": 0, "too_close_to_tell": 1}, "mean_difference": 0.188, "mean_absolute_difference_as_percent_of_the_mean_size": 14.9, "mean_absolute_difference_in_changes_between_members_as_percent_of_their_mean_size": 6.8}, "CCSD(T) against ωB97M-V": {"on_each_member's_sign": {"agree": 4, "disagree": 0}, "on_each_pair's_order": {"agree": 6, "disagree": 0}, "mean_difference": 0.0725, "mean_absolute_difference_as_percent_of_the_mean_size": 5.7, "mean_absolute_difference_in_changes_between_members_as_percent_of_their_mean_size": 1.3}}}, {"quantity": "the threshold at 0 K of dissociative ionisation, in eV", "methods_and_checks": ["A threshold is the least energy that an electron has to bring for the parts at rest, with no barrier or resonance calculated, and a negative one means that the step gives out energy. Single points in PySCF, in a triple-zeta basis with diffuse functions (quadruple zeta for CCSD(T)), on ωB97X-D3(BJ) structures, with a shared spin–orbit shift and, unless the value is vertical, zero-point energy. A member may never have been made. Each ion has the lowest form that any start reached. Other isomers weren't searched for, and may lie lower. The check that follows covers only the members that are marked as within it. On 16 measured thresholds of dissociative ionisation (of halomethanes, three hydrides and three carbonyls), ωB97M-V is off by a mean of 0.25 eV (2.1%), which passes the limit of 3% that was set beforehand, as do its trends."], "members": [{"member": "e⁻ + BH3(py) → BH2(py)⁺ + H + 2 e⁻ (X = H)", "ωB97M-V": 8.99, "PBE0-D3(BJ)": 9.0, "r²SCAN-D4": 9.08, "B2GP-PLYP-D3(BJ)": 8.88, "CCSD(T)": 9.04}, {"member": "e⁻ + BF3(py) → BF2(py)⁺ + F + 2 e⁻ (X = F)", "ωB97M-V": 11.71, "PBE0-D3(BJ)": 11.61, "r²SCAN-D4": 11.73, "B2GP-PLYP-D3(BJ)": 11.68, "CCSD(T)": 11.8}, {"member": "e⁻ + BCl3(py) → BCl2(py)⁺ + Cl + 2 e⁻ (X = Cl)", "ωB97M-V": 9.73, "PBE0-D3(BJ)": 9.72, "r²SCAN-D4": 9.73, "B2GP-PLYP-D3(BJ)": 9.65, "CCSD(T)": 9.76}, {"member": "e⁻ + BBr3(py) → BBr2(py)⁺ + Br + 2 e⁻ (X = Br)", "ωB97M-V": 8.98, "PBE0-D3(BJ)": 9.06, "r²SCAN-D4": 9.05, "B2GP-PLYP-D3(BJ)": 8.99, "CCSD(T)": 9.07}], "agreement": {"margin": 0.05, "all methods": {"on_each_member's_sign": {"agree": 4, "disagree": 0}, "on_each_pair's_order": {"agree": 5, "disagree": 0, "too_close_to_tell": 1}}, "PBE0-D3(BJ) against ωB97M-V": {"on_each_member's_sign": {"agree": 4, "disagree": 0}, "on_each_pair's_order": {"agree": 5, "disagree": 0, "too_close_to_tell": 1}, "mean_difference": -0.005, "mean_absolute_difference_as_percent_of_the_mean_size": 0.5, "mean_absolute_difference_in_changes_between_members_as_percent_of_their_mean_size": 6.3}, "r²SCAN-D4 against ωB97M-V": {"on_each_member's_sign": {"agree": 4, "disagree": 0}, "on_each_pair's_order": {"agree": 5, "disagree": 0, "too_close_to_tell": 1}, "mean_difference": 0.045, "mean_absolute_difference_as_percent_of_the_mean_size": 0.5, "mean_absolute_difference_in_changes_between_members_as_percent_of_their_mean_size": 3.6}, "B2GP-PLYP-D3(BJ) against ωB97M-V": {"on_each_member's_sign": {"agree": 4, "disagree": 0}, "on_each_pair's_order": {"agree": 5, "disagree": 0, "too_close_to_tell": 1}, "mean_difference": -0.0525, "mean_absolute_difference_as_percent_of_the_mean_size": 0.6, "mean_absolute_difference_in_changes_between_members_as_percent_of_their_mean_size": 4.6}, "CCSD(T) against ωB97M-V": {"on_each_member's_sign": {"agree": 4, "disagree": 0}, "on_each_pair's_order": {"agree": 5, "disagree": 0, "too_close_to_tell": 1}, "mean_difference": 0.065, "mean_absolute_difference_as_percent_of_the_mean_size": 0.7, "mean_absolute_difference_in_changes_between_members_as_percent_of_their_mean_size": 2.5}}}, {"quantity": "the threshold at 0 K of dissociative attachment, with the electron on what remains, in eV", "methods_and_checks": ["A threshold is the least energy that an electron has to bring for the parts at rest, with no barrier or resonance calculated, and a negative one means that the step gives out energy. Single points in PySCF, in a triple-zeta basis with diffuse functions (quadruple zeta for CCSD(T)), on ωB97X-D3(BJ) structures, with a shared spin–orbit shift and, unless the value is vertical, zero-point energy. A member may never have been made. Each ion has the lowest form that any start reached. Other isomers weren't searched for, and may lie lower. Thresholds of attachment aren't checked against measurements."], "members": [{"member": "e⁻ + BH3(py) → BH2(py)⁻ + H (X = H)", "ωB97M-V": 2.55, "PBE0-D3(BJ)": 2.46, "r²SCAN-D4": 2.46, "B2GP-PLYP-D3(BJ)": 2.53, "CCSD(T)": 2.49}, {"member": "e⁻ + BF3(py) → BF2(py)⁻ + F (X = F)", "ωB97M-V": 5.3, "PBE0-D3(BJ)": 5.18, "r²SCAN-D4": 5.31, "B2GP-PLYP-D3(BJ)": 5.36, "CCSD(T)": 5.32}, {"member": "e⁻ + BCl3(py) → BCl2(py)⁻ + Cl (X = Cl)", "ωB97M-V": 2.9, "PBE0-D3(BJ)": 2.82, "r²SCAN-D4": 2.77, "B2GP-PLYP-D3(BJ)": 2.86, "CCSD(T)": 2.81}, {"member": "e⁻ + BBr3(py) → BBr2(py)⁻ + Br (X = Br)", "ωB97M-V": 1.99, "PBE0-D3(BJ)": 2.01, "r²SCAN-D4": 1.96, "B2GP-PLYP-D3(BJ)": 2.04, "CCSD(T)": 1.96}], "agreement": {"margin": 0.05, "all methods": {"on_each_member's_sign": {"agree": 4, "disagree": 0}, "on_each_pair's_order": {"agree": 6, "disagree": 0}}, "PBE0-D3(BJ) against ωB97M-V": {"on_each_member's_sign": {"agree": 4, "disagree": 0}, "on_each_pair's_order": {"agree": 6, "disagree": 0}, "mean_difference": -0.0675, "mean_absolute_difference_as_percent_of_the_mean_size": 2.4, "mean_absolute_difference_in_changes_between_members_as_percent_of_their_mean_size": 4.2}, "r²SCAN-D4 against ωB97M-V": {"on_each_member's_sign": {"agree": 4, "disagree": 0}, "on_each_pair's_order": {"agree": 6, "disagree": 0}, "mean_difference": -0.06, "mean_absolute_difference_as_percent_of_the_mean_size": 2.0, "mean_absolute_difference_in_changes_between_members_as_percent_of_their_mean_size": 4.7}, "B2GP-PLYP-D3(BJ) against ωB97M-V": {"on_each_member's_sign": {"agree": 4, "disagree": 0}, "on_each_pair's_order": {"agree": 6, "disagree": 0}, "mean_difference": 0.0125, "mean_absolute_difference_as_percent_of_the_mean_size": 1.3, "mean_absolute_difference_in_changes_between_members_as_percent_of_their_mean_size": 3.6}, "CCSD(T) against ωB97M-V": {"on_each_member's_sign": {"agree": 4, "disagree": 0}, "on_each_pair's_order": {"agree": 6, "disagree": 0}, "mean_difference": -0.04, "mean_absolute_difference_as_percent_of_the_mean_size": 1.6, "mean_absolute_difference_in_changes_between_members_as_percent_of_their_mean_size": 3.5}}}]}